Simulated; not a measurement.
{"formula": "Ba(AsF6)F", "space_group": "P-1", "property": "point defect", "of": {"defect": "W on As's site"}, "method": {"name": "r²SCAN supercell at one k-point, searched from several starting structures in PBEsol, corrected for its size, and set against HSE06's band edges", "program": "VASP 6.6.1, with our DFT code for the band edges and the permittivity, and pydefect 0.10.1 for the correction"}, "notes": ["Charges from +1 to −3 were calculated, in a supercell of 90 atoms whose images lie 10.9 Å apart. There, at one mean-value k-point, away from Γ, VASP relaxed 21 defect structures with PBEsol, and then, with r²SCAN, the best at each charge that the defect held. A relaxation stops, often at its first step in the second functional, once it is predicted to gain under 4 meV more in the first or 8 meV in the second, and that gain is counted. One that runs out of steps may have up to 50 meV left. The size correction (after Kumagai and Oba) uses a static permittivity of 6.8 to 8.1 by axis.", "Each charge's spin was chosen at a k-point that splits degenerate levels, and in PBEsol unless another came close there, so a higher one may be the true one. Only the nearest neighbours are listed, so longer bonds may be left out.", "The remaining notes are on the crystal's structure and ground state.", "The gap of a halide in r²SCAN is typically 25 to 35% too narrow, by our tests."], "caution": "Some of these results are doubtful; see the notes after them.", "structure": {"cell": {"a": 4.75, "b": 7.469, "c": 7.633, "alpha": 106.83, "beta": 102.17, "gamma": 90.23}, "sites": [["Ba", "2i", 0.1691, 0.3368, 0.2783], ["As", "2i", 0.3543, 0.1872, 0.7902], ["F", "2i", 0.0882, 0.0642, 0.846], ["F", "2i", 0.1305, 0.1816, 0.5783], ["F", "2i", 0.212, 0.3956, 0.9007], ["F", "2i", 0.2851, 0.5809, 0.5994], ["F", "2i", 0.3776, 0.6884, 0.2565], ["F", "2i", 0.4258, 0.7995, 0.9905], ["F", "2i", 0.4899, 0.977, 0.6895]], "relaxed_in": "r²SCAN", "starting_structure": "a guess, made by putting other elements into another crystal's structure, and relaxing or resizing it with learned potentials"}, "values": {"stable_charges": null, "transition_levels": null, "formation_energy_with_fermi_level_at_valence_band_top_eV": null, "formation_energy_with_fermi_level_in_mid_gap_eV": null}, "ground_state": {"method": "r²SCAN", "program": "our DFT code", "energy_above_hull_meV_per_atom": 0, "magnetic_order": "none"}, "notes_on_the_results": {"notes": ["The band edges are HSE06's, by our DFT code, 6.4 eV apart. Aligned by the mean electrostatic potential, HSE06's valence-band top lies 0.99 eV below r²SCAN's, and its conduction-band bottom 0.62 eV above r²SCAN's, whose gap is 4.77 eV with the supercell's settings. Unless it is said below, a deep level stays put while those edges move, so its depth changes by that edge's shift.", "The defect's levels aren't settled, since at a charge of −1 and −3 a run didn't finish or didn't settle.", "The study goes on without counting those runs of the defect, so none of the numbers below is settled. That leaves no calculated state at a charge of −1, though one there may be stable. It may lie far lower, so any formation energy below may be far too high, and any charge beyond those that were calculated is a guess. As the Fermi level rises through the gap, the defect's charge goes from +1 to 0, then −2, then −3. (+1/0) lies 3.01 eV above the valence-band top and 3.38 eV below the conduction-band bottom. (0/−2) isn't settled: at a charge of −1, a state that holds its hole may be missing. Whatever that state's energy, the charges 0 and −2 cross 4.89 eV above the valence-band top and 1.49 eV below the conduction-band bottom. The charge of 0 may not be stable at all, since the state at a charge of −1 may lie lower. (−2/−3) lies 5.59 eV above the valence-band top and 0.80 eV below the conduction-band bottom. A missing state could only deepen the donor level.", "At a charge of +1, it has 6 F at 1.83 to 1.86 Å, where As had 6 F at 1.73 to 1.75 Å. At a charge of 0, with one unpaired electron and 87% of the atoms' spin on one W, it has 6 F at 1.87 to 1.93 Å, where As had 6 F at 1.73 to 1.75 Å. At a charge of −2, with one unpaired electron and 87% of the atoms' spin on one W, it has 6 F at 1.88 to 1.93 Å, where As had 6 F at 1.73 to 1.75 Å. At a charge of −3, with two unpaired electrons and 44% of the atoms' spin on one W, it has 6 F at 1.87 to 1.92 Å, where As had 6 F at 1.73 to 1.75 Å.", "Formation energy, not settled: 0.76 eV with the Fermi level in mid-gap (−2.25 eV at the valence-band top and −3.02 eV at the conduction-band bottom), under the conditions of growth that favour the defect most, with chemical potentials, counted from the elements at 0 K, of −3.88 eV for W and −0.93 eV for As, in equilibrium with solid BaF₂ from the Materials Project, solid WF₆ from the Materials Project and solid BaAsF₅ (structure by analogy). Where the energy is below zero, the defect would form until it had moved the Fermi level.", "At a charge of +1 the defect can capture an electron from the conduction-band bottom, which frees 3.38 eV. Its luminescence isn't settled, since its levels aren't, so these numbers are only for information. The atoms then move, by 3.6 amu^½ Å in mass-weighted distance, and give 1.35 eV to phonons, so the emission peaks at 2.03 eV. Of that relaxation, 0.59 eV is the correction for the cell's size, mostly for the ions' polarisation beyond it. The motion and its forces are only those within the cell. By the forces that set off that motion, the phonons' mean energy is 73 meV, and so the Huang–Rhys factor is 18. That makes the band 0.74 eV wide at half its height in the cold, and 0.79 eV at 300 K. The two states' parabolas cross 0.76 eV up, which is the classical barrier to capture without light. Any error in HSE06's gap passes into these energies.", "At a charge of −1 and −3 at least one starting structure didn't settle, or rearranged the whole cell, and is left out. Where W has a partly filled d or f shell, its levels are less sure, since r²SCAN misplaces such a shell. At a charge of −1 the extra electrons spread widely from each of the search's usual starting structures that settled in PBEsol, whose conduction band lies too low. So four distorted starting structures were relaxed again at a k-point where that band lies 0.22 eV higher. The lowest structure that kept those electrons localised was relaxed in r²SCAN at the usual k-point, but gave no such state there. A DX centre isn't ruled out."], "on_the_method": {"known_error": "Twenty donors' levels were 0.15 eV from measured ones on average, but the seven deeper than 0.1 eV were 0.4 off and the worst 1.4; formation energies were 0.5 eV off for Schottky and Frenkel pairs, nearly all in halides, and a like calculation of neutral oxygen vacancies was 0.8 eV off."}}, "run_times": {"this_property": ["Our DFT code, r²SCAN single point (18 atoms, 45 k-points): 18 s on 4 vCPUs (AMD EPYC).", "Our DFT code, HSE06 single point with band energies (18 atoms, 24 k-points, bands at 3 k-points): 83 s on 16 vCPUs (AMD EPYC).", "Our DFT code, r²SCAN single point with band energies (18 atoms, 72 k-points, bands at 4 k-points): 8 s on 16 vCPUs (AMD EPYC).", "Our DFT code, r²SCAN DFPT Γ-point phonons, permittivity and Born charges with their ground state (18 atoms, 45 k-points, further k-points of its own for the field's response): 59 s on 16 vCPUs (AMD EPYC).", "pydefect, finite-size charge corrections, 21 runs: 2 to 3 s each on 4 vCPUs, summing to 51 s.", "Its runs, timed or not, include those on the perfect crystal, and any on an element, but not those behind its hull of competing phases."]}}